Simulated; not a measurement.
{"formula": "MgB9N", "space_group": "R-3m", "property": "surface energy and band edges", "of": {"face": "(1 0 -1 1)", "termination": "3 B, with B at 0.17 Å beneath it as cut"}, "method": {"name": "r²SCAN on a slab, with HSE06 for the band edges that are marked so", "program": "dft", "known_error": "In our tests on ten faces, ionisation energies were on average 0.4 eV off in HSE06 and 0.8 in r²SCAN, and up to 1.1 and 1.7 too low (MgO), and seven faces' affinities 0.3 and 0.4 eV off on average, and up to 0.9 and 1.2; the surface energy is untested."}, "notes": ["The band edges given are the crystal's own.", "Broken B–B and B–N bonds may be left dangling, and a face that rebonds can have a far lower energy and other band edges.", "The surface stress is rough: in our test on one face of a metal, it went from 0.8 to 1.9 N/m with the mesh and the thickness.", "The cut breaks 16.0 B–B (1.74 to 1.76 Å) and 5.3 B–N (1.52 Å) bonds per nm², for the two new faces together.", "The slab is bare and stoichiometric. A learned potential (PET-OMat) chose its cut and starting positions, from which r²SCAN relaxed it, with its middle held. A reconstruction may have been missed.", "The remaining notes are on the crystal's structure and ground state.", "The gap in r²SCAN is typically 20 to 30% too narrow, by our tests."], "caution": "Some of these results are doubtful; see the notes after them.", "structure": {"cell": {"a": 5.478, "c": 19.987}, "sites": [["Mg", "6c", 0, 0, 0.1959], ["B", "18h", 0.1059, 0.8941, 0.5361], ["B", "18h", 0.1078, 0.8922, 0.0676], ["B", "18h", 0.1562, 0.8438, 0.6827], ["N", "6c", 0, 0, 0.3004]], "relaxed_in": "r²SCAN", "starting_structure": "a measured one from the Crystallography Open Database", "slab": {"atoms": 110, "thickness_A": 23.1, "surface_cell": {"a": 5.48, "b": 7.37, "gamma": 111.8}}}, "values": {"surface_energy_J_per_m2": 2.78, "ionisation_energy_eV": 5.2, "electron_affinity_eV": 3.3, "ionisation_energy_hse06_eV": 5.46, "electron_affinity_hse06_eV": 3.09, "work_function_eV": 4.84, "gap_at_face_eV": 0.0, "tensile_surface_stress_averaged_over_directions_N_per_m": -1.4, "outer_atoms_move_out_from_slab_middle_A": {"B": -0.26}}, "ground_state": {"method": "r²SCAN", "program": "dft", "energy_above_hull_meV_per_atom": 0, "magnetic_order": "none"}, "notes_on_the_results": {"notes": ["The face has states of its own at the Fermi level. Moments or a larger reconstruction could open a gap and lower the energy.", "HSE06 was run on a mesh that is coarse for a slab with no gap, so its band edges are less sure."]}, "run_times": {"this_property": ["The learned potential PET-OMat, first guess at the structure, which DFT may not use (22 atoms): 8 s on 4 vCPUs (AMD EPYC).", "The learned potential PET-OMat, screening and relaxations of candidate slabs, 4 runs: from 57 s (at most 128 atoms, 1 face) to 4.9 min (at most 128 atoms, 11 faces) on 16 vCPUs (Intel Xeon), summing to 9.5 min.", "r²SCAN relaxation in a fixed cell, 11 runs (cell with vacuum): from 16 s (44 atoms, 9 k-points, 5 steps) to 5.8 min (110 atoms, 35 k-points, 4 steps) on 16 vCPUs, summing to 22 min.", "r²SCAN single point, 14 runs: from 9 s (44 atoms, 100 k-points, cell with vacuum) to 4.0 min (110 atoms, 80 k-points, cell with vacuum) on 16 vCPUs, summing to 11 min.", "r²SCAN single point, 2 runs: 13 s (22 atoms, 192 k-points) and 17 s (44 atoms, 16 k-points, cell with vacuum) on 4 vCPUs (AMD EPYC).", "HSE06 single point with band energies (22 atoms, 108 k-points, bands at 3 k-points): 49 s on 16 vCPUs (AMD EPYC).", "r²SCAN single point with band energies, 2 runs (22 atoms, bands at 1 k-point): 3 s (50 k-points) and 4 s (108 k-points) on 4 vCPUs (AMD EPYC).", "r²SCAN single point with band energies (110 atoms, 24 k-points, bands at 22 k-points, cell with vacuum): 2.3 min on 16 vCPUs (AMD EPYC).", "HSE06 single point, 4 runs (cell with vacuum): from 66 s (44 atoms, 16 k-points) to 15 min (66 atoms, 16 k-points) on 16 vCPUs (AMD EPYC), summing to 35 min.", "Together these used 22 vCPU-hours.", "These runs were for 4 cuts of its faces together."]}}